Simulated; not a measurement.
{"formula": "TiIrCuSn", "space_group": "F-43m", "property": "Bader charges", "method": {"name": "r²SCAN, with Bader's analysis of the density", "program": "our DFT code", "known_error": "In our tests on over 100 crystals, our DFT code's and VASP's mean charges of an element differed by 0.01 e in the median, and by about 0.3 e at most, in perchlorates, where our DFT code's match a calculation with all the electrons."}, "notes": ["A Bader charge is not an oxidation state: in a salt it's usually smaller, and in an alloy it also counts how the atoms share the space.", "Our own script averages the atoms' charges, and gives any maximum of the density on a bond between two like atoms of a non-metal or metalloid to those atoms.", "The values leave out spin–orbit coupling.", "The remaining notes are on the crystal's structure and ground state.", "In an intermetallic compound, boride, carbide or silicide of a transition metal, the gap in r²SCAN can be too wide as well as too narrow."], "values": {"mean_charges_e": {"Ti": 1.45, "Ir": -1.73, "Cu": -0.12, "Sn": 0.4}, "mean_basin_volumes_Å3": {"Ti": 9.9, "Ir": 22.5, "Cu": 12.9, "Sn": 16.7}}, "structure": {"cell": {"a": 6.284}, "sites": [["Ti", "4a", 0, 0, 0], ["Ir", "4c", 0.25, 0.25, 0.25], ["Cu", "4d", 0.75, 0.75, 0.75], ["Sn", "4b", 0.5, 0.5, 0.5]], "relaxed_in": "r²SCAN", "starting_structure": "a calculated one from the Open Quantum Materials Database"}, "ground_state": {"method": "r²SCAN", "program": "our DFT code", "energy_above_hull_meV_per_atom": 107, "magnetic_order": "none"}, "run_times": {"this_property": ["Our DFT code, r²SCAN single point with Bader charges (4 atoms, 9×9×9 k-mesh): 12 s on 4 vCPUs (Intel Xeon)."]}}